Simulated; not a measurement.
{"formula": "Pd12SiBi3", "space_group": "P4/mmm", "property": "orbital make-up of the electronic states", "method": {"name": "r²SCAN, with Löwdin's projections of the states", "program": "our DFT code", "known_error": "In our tests on 61 crystals, our DFT code and VASP agreed within 0.05 eV on a centre and 1 point on a share nine times in ten, but another choice of orbitals often changes a share by 10 to 60% of itself, and typically moves a centre by 0.1 eV, or by 0.3 for an early metal's d and 0.7 for a metal's p."}, "notes": ["Our DFT code projects the states on free atoms' orbitals, made orthogonal by Löwdin's method, and our own script averages over energy, so counts and shares are approximate.", "A shell's centre is the mean energy of the middle 80% of its filled states, over all its element's atoms, and its marks are the means around their 10% and 90% points. Its count includes its share of the bonds, so a formally empty shell has one too.", "Energies are from the Fermi level, and states are counted down to −12 eV, or −17 for Si 3p, Bi 6s and Bi 6p. A shell may have gaps between its marks, so its centre is a mean and needn't be a level. Weight in a distant band can pull a mark far out, and the centre too.", "Densities of states are of both spins, and are converged to about 5%, except beside narrow peaks and in dips. Those at the Fermi level are averaged over about 0.1 eV, so beside a steep edge they take in its tail.", "The rest of the states lies in shells that aren't named, such as most elements' outer s, or in no orbital, as between the atoms. Most metals' empty p shells aren't projected on, so their neighbours' counts and shares take in part of that weight.", "These states are calculated without spin–orbit coupling, which would split Bi 6p."], "structure": {"cell": {"a": 4.062, "c": 16.017}, "sites": [["Pd", "1a", 0, 0, 0], ["Pd", "1b", 0, 0, 0.5], ["Pd", "2g", 0, 0, 0.2399], ["Pd", "4i", 0, 0.5, 0.1076], ["Pd", "4i", 0, 0.5, 0.3706], ["Si", "1c", 0.5, 0.5, 0], ["Bi", "1d", 0.5, 0.5, 0.5], ["Bi", "2h", 0.5, 0.5, 0.2402]], "relaxed_in": "r²SCAN", "starting_structure": "a calculated one from the Alexandria database"}, "values": {"filled_shells": {"Pd 4d": {"electrons_per_atom": 9.3, "centre_eV": -3.04, "lower_mark_eV": -5.0, "upper_mark_eV": -1.3}, "Si 3p": {"electrons_per_atom": 2.5, "centre_eV": -4.88, "lower_mark_eV": -6.3, "upper_mark_eV": -1.8}, "Bi 6s": {"electrons_per_atom": 1.7, "centre_eV": -11.5, "lower_mark_eV": -12.8, "upper_mark_eV": -2.8}, "Bi 6p": {"electrons_per_atom": 3.0, "centre_eV": -4.7, "lower_mark_eV": -6.3, "upper_mark_eV": -1.2}}, "states_at_the_fermi_level_per_eV_per_atom": 0.69, "mean_states_per_eV_per_atom_in_ranges_from_the_fermi_level": {"−1.5 to 0 eV": 0.66, "−0.3 to 0 eV": 0.41, "0 to 0.3 eV": 0.77, "0 to 1.5 eV": 0.46}, "shares_at_the_fermi_level_percent": {"Pd 4d": 56, "Bi 6p": 28, "Si 3p": 3, "Bi 6s": 2, "the rest": 11}, "states_at_the_fermi_level_per_eV_per_atom_of_its_element": {"Pd 4d": 0.52, "Si 3p": 0.38, "Bi 6s": 0.058, "Bi 6p": 1.02}}, "ground_state": {"method": "r²SCAN", "program": "our DFT code", "energy_above_hull_meV_per_atom": 83, "magnetic_order": "none"}, "notes_on_the_results": {"notes": ["Within 1.5 eV of the Fermi level the density of states, per eV and atom and averaged over about 0.1 eV, is highest (1.35) at the lower end of that range. Within 1.5 eV of the Fermi level it is lowest (0.24) at −0.35 eV."]}, "run_times": {"this_property": ["Our DFT code, r²SCAN single point with density of states (16 atoms, 243 k-points, 1,024-point k-mesh for the density of states): 58 s on 16 vCPUs (Intel Xeon)."]}}